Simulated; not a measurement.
{"formula": "C5H9N2O8Yb", "space_group": "C222_1", "property": "orbital make-up of the electronic states", "method": {"name": "r²SCAN+rVV10, with Löwdin's projections of the states", "program": "our DFT code", "known_error": "In our tests on 61 crystals, our DFT code and VASP agreed within 0.05 eV on a centre and 1 point on a share nine times in ten, but another choice of orbitals often changes a share by 10 to 60% of itself, and typically moves a centre by 0.1 eV, or by 0.3 for an early metal's d and 0.7 for a metal's p."}, "notes": ["Our DFT code projects the states on free atoms' orbitals, made orthogonal by Löwdin's method, and our own script averages over energy, so counts and shares are approximate.", "A shell's centre is the mean energy of the middle 80% of its filled states, over all its element's atoms, and its marks are the means around their 10% and 90% points. Its count includes its share of the bonds, so a formally empty shell has one too.", "What a shell has below the lowest energy that is counted, as in the 2s bands of N, O and F, is left out, so its count can be short.", "Energies are from the valence-band top, and states are counted down to −12 eV. A shell may have gaps between its marks, so its centre is a mean and needn't be a level. Weight in a distant band can pull a mark far out, and the centre too.", "The shares of the highest filled and the lowest empty state are means over any states that are degenerate with them. Those within 0.3 eV can differ, since a flatter band nearby can outweigh that state.", "The rest of the states lies in shells that aren't named, such as most elements' outer s, or in no orbital, as between the atoms. Most metals' empty p shells aren't projected on, so their neighbours' counts and shares take in part of that weight.", "The d shell of Yb is wide enough to take in part of the neighbours' states, so its weight in the filled states can be too high.", "These states are calculated without spin–orbit coupling, which would split Yb 4f.", "The remaining notes are on the crystal's structure and ground state.", "r²SCAN binds trivalent Yb too weakly, by about 0.6 eV for each Yb atom beyond its usual error, and divalent YbCl₂ by 0.4, in our tests against measurement. It also puts Yb's filled 4f levels too high, which narrows the gap of a compound of divalent Yb or closes it.", "Beside the open 4f shell of trivalent Ce, Eu or Yb, the gap in r²SCAN+rVV10 usually opens at the 4f levels, and was 4 to 8 times too narrow in our tests on five oxides.", "With spin–orbit coupling a gap in r²SCAN+rVV10 is usually too narrow, so it needn't be nearer the real one than the gap without.", "r²SCAN+rVV10 can choose the wrong magnetic order, or give one to a crystal that really has none."], "caution": "The crystal's structure or ground state is in some doubt; see the notes after the results.", "structure": {"cell": {"a": 6.578, "b": 18.173, "c": 8.327}, "sites": [["N", "8c", 0.1419, 0.0594, 0.1671], ["H", "4a", 0.7468, 0, 0], ["H", "4b", 0, 0.1526, 0.25], ["H", "4b", 0, 0.8092, 0.25], ["H", "8c", 0.1609, 0.0037, 0.1729], ["H", "8c", 0.215, 0.2105, 0.4419], ["H", "8c", 0.2396, 0.0908, 0.101], ["Yb", "4b", 0, 0.3565, 0.25], ["C", "4a", 0.579, 0, 0], ["C", "4b", 0, 0.0927, 0.25], ["C", "4b", 0, 0.8698, 0.25], ["C", "8c", 0.2372, 0.2569, 0.5259], ["O", "8c", 0.0126, 0.4502, 0.4256], ["O", "8c", 0.1658, 0.0979, 0.7251], ["O", "8c", 0.1729, 0.3189, 0.4838], ["O", "8c", 0.1741, 0.2554, 0.1567]], "relaxed_in": "r²SCAN+rVV10", "starting_structure": "a measured one from the Crystallography Open Database"}, "values": {"filled_shells": {"N 2p": {"electrons_per_atom": 4.1, "centre_eV": -5.49, "lower_mark_eV": -9.9, "upper_mark_eV": -0.9}, "H 1s": {"electrons_per_atom": 0.7, "centre_eV": -6.22, "lower_mark_eV": -9.8, "upper_mark_eV": -0.7}, "Yb 5d": {"electrons_per_atom": 1.2, "centre_eV": -4.55, "lower_mark_eV": -7.9, "upper_mark_eV": -1.1}, "Yb 4f": {"electrons_per_atom": 13.0, "centre_eV": -1.15, "lower_mark_eV": -2.1, "upper_mark_eV": -0.1}, "C 2p": {"electrons_per_atom": 2.0, "centre_eV": -5.84, "lower_mark_eV": -8.8, "upper_mark_eV": -4.0}, "O 2p": {"electrons_per_atom": 4.7, "centre_eV": -2.95, "lower_mark_eV": -7.0, "upper_mark_eV": -0.6}}, "shares_within_0.3_eV_of_the_valence_band_top_percent": {"Yb 4f": 78, "O 2p": 19, "H 1s": 1, "the rest": 1}, "shares_within_0.3_eV_of_the_conduction_band_bottom_percent": {"Yb 4f": 92, "O 2p": 7, "the rest": 1}, "shares_of_the_highest_filled_state_percent": {"Yb 4f": 74, "O 2p": 24, "the rest": 1}, "shares_of_the_lowest_empty_state_percent": {"Yb 4f": 94, "O 2p": 5, "the rest": 1}, "other_spins_edge_below_the_valence_band_top_eV": 0.25, "other_spins_edge_above_the_conduction_band_bottom_eV": 3.7, "top_and_bottom_have_opposite_spins": false}, "ground_state": {"method": "r²SCAN+rVV10", "program": "our DFT code", "energy_above_hull_meV_per_atom": 122, "magnetic_order": "ferromagnetic", "kind_of_order_is_decided_in_this_method": false}, "notes_on_the_results": {"notes": ["The remaining notes are on the crystal's structure and ground state.", "The magnetic order is undecided, since the lowest states are too close to rank with confidence."]}, "run_times": {"this_property": ["Our DFT code, r²SCAN+rVV10 single point with density of states (50 atoms, 48 k-points, 567-point k-mesh for the density of states, spin-polarised): 6.2 min on 16 vCPUs (AMD EPYC)."]}}